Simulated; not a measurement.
{"formula": "MgZrPt2", "space_group": "Fm-3m", "property": "surface energy and work function", "of": {"face": "(1 1 1)", "terminations": ["Mg, with Pt at 0.94 Å beneath it as cut", "Pt, with Zr at 0.94 Å beneath it as cut"]}, "method": {"name": "r²SCAN on a slab", "program": "dft", "known_error": "In our r²SCAN tests, work functions were 0.2 eV too low on average and up to 0.7 (37 faces of 16 crystals), and five elements' mean surface energies within 21% of measurement; compounds' are untested."}, "notes": ["The surface stress is rough: in our test on one face of a metal, it went from 0.8 to 1.9 N/m with the mesh and the thickness.", "The cut breaks 21.7 Mg–Pt (2.82 Å), 16.3 Mg–Zr (3.26 Å), 16.3 Pt–Pt (3.26 Å) and 10.9 Zr–Pt (2.82 Å) bonds per nm², for the two new faces together.", "The slab's two sides differ, so its energy and stress are their means, and any pair of numbers is in the order of the terminations.", "The slab is bare and stoichiometric. A learned potential (PET-OMat) chose its cut and starting positions, from which r²SCAN relaxed it, with its middle held. A reconstruction may have been missed, and no other thickness was tried.", "The values leave out spin–orbit coupling."], "values": {"mean_surface_energy_J_per_m2": 1.46, "work_function_eV": [3.4, 4.58], "mean_tensile_surface_stress_averaged_over_directions_N_per_m": 1.5, "outer_atoms_move_out_from_slab_middle_A": [{"Mg": -0.08}, {"Pt": -0.38}]}, "structure": {"cell": {"a": 6.518}, "sites": [["Mg", "4a", 0, 0, 0], ["Zr", "4b", 0.5, 0.5, 0.5], ["Pt", "8c", 0.25, 0.25, 0.25]], "relaxed_in": "r²SCAN", "starting_structure": "a calculated one from the Alexandria database", "slab": {"atoms": 16, "thickness_A": 15.1, "surface_cell": {"a": 4.61, "b": 4.61, "gamma": 120.0}}}, "ground_state": {"method": "r²SCAN", "program": "dft", "energy_above_hull_meV_per_atom": 26, "magnetic_order": "none"}, "notes_on_the_results": {"notes": ["Another cut of this face gives 1.46 J/m²."]}, "run_times": {"this_property": ["The learned potential PET-OMat, first guess at the structure, which DFT may not use (4 atoms): 9 s on 4 vCPUs (AMD EPYC).", "The learned potential PET-OMat, screening and relaxations of candidate slabs, 3 runs (at most 112 atoms): from 21 s (1 face) to 2.2 min (8 faces) on 16 vCPUs, summing to 3.0 min.", "r²SCAN relaxation in a fixed cell, 5 runs (cell with vacuum): from 23 s (20 atoms, 64 k-points, 4 steps) to 58 s (32 atoms, 40 k-points, 5 steps) on 16 vCPUs (Intel Xeon), summing to 3.4 min.", "r²SCAN single point, 5 runs: from 30 s (20 atoms, 144 k-points, cell with vacuum) to 68 s (32 atoms, 84 k-points, cell with vacuum) on 16 vCPUs (Intel Xeon), summing to 3.7 min.", "r²SCAN single point, 4 runs: from 45 s (4 atoms, 2,592 k-points) to 90 s (4 atoms, 3,132 k-points) on 4 vCPUs (Intel Xeon), summing to 4.0 min.", "Together these used 3.0 vCPU-hours.", "These runs were for 5 cuts of its faces together."]}}